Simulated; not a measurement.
{"formula": "CaAlGe2", "space_group": "P-3m1", "property": "Bader charges", "method": {"name": "r²SCAN, with Bader's analysis of the density", "program": "our DFT code", "known_error": "In our tests on over 100 crystals, our DFT code's and VASP's mean charges of an element differed by 0.01 e in the median, and by about 0.3 e at most, in perchlorates, where our DFT code's match a calculation with all the electrons."}, "notes": ["Sites are numbered by element in the order of the structure's list, and are given only where an element's atoms differ by 0.05 e or more.", "A Bader charge is not an oxidation state: in a salt it's usually smaller, and in an alloy it also counts how the atoms share the space.", "Our own script averages the atoms' charges, and gives any maximum of the density on a bond between two like atoms of a non-metal or metalloid to those atoms.", "Electrons between the atoms, as in an electride, count as an atom's unless the density has a maximum there."], "structure": {"cell": {"a": 4.122, "c": 11.983}, "sites": [["Ca", "2c", 0, 0, 0.2012], ["Al", "2d", "1/3", "2/3", 0.424], ["Ge", "2d", "1/3", "2/3", 0.0423], ["Ge", "2d", "1/3", "2/3", 0.643]], "relaxed_in": "r²SCAN", "starting_structure": "a calculated one, made by putting other elements into a structure from the Materials Project or the Crystallography Open Database and relaxing it with the learned potential PET-OMat"}, "values": {"mean_charges_e": {"Ca": 1.4, "Al": 1.82, "Ge": -1.61}, "charges_of_unlike_sites_e": {"Ge1": -0.69, "Ge2": -2.53}, "mean_basin_volumes_Å3": {"Ca": 14.5, "Al": 8.6, "Ge": 32.5}}, "ground_state": {"method": "r²SCAN", "program": "our DFT code", "energy_above_hull_meV_per_atom": 14, "magnetic_order": "none"}, "run_times": {"this_property": ["Our DFT code, r²SCAN single point with Bader charges (8 atoms, 576 k-points): 21 s on 4 vCPUs (AMD EPYC)."]}}